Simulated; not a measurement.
{"formula": "NH4TcO4", "space_group": "I4_1/a", "property": "Bader charges", "method": {"name": "r²SCAN+rVV10, with Bader's analysis of the density", "program": "our DFT code", "known_error": "In our tests on over 100 crystals, our DFT code's and VASP's mean charges of an element differed by 0.01 e in the median, and by about 0.3 e at most, in perchlorates, where our DFT code's match a calculation with all the electrons."}, "notes": ["A Bader charge is not an oxidation state: in a salt it's usually smaller, and in an alloy it also counts how the atoms share the space.", "Our own script averages the atoms' charges, and gives any maximum of the density on a bond between two like atoms of a non-metal or metalloid to those atoms.", "The remaining notes are on the crystal's structure and ground state.", "In a crystal of molecules, the gap in r²SCAN+rVV10 was typically 35 to 45% narrower than by G₀W₀ in our tests."], "values": {"mean_charges_e": {"N": -1.15, "H": 0.5, "Tc": 2.62, "O": -0.87}, "mean_basin_volumes_Å3": {"N": 14.2, "H": 2.5, "Tc": 10.6, "O": 17.4}}, "structure": {"origin_choice": 2, "cell": {"a": 5.692, "c": 12.951}, "sites": [["N", "4a", 0, 0.25, 0.125], ["H", "16f", 0.1119, 0.1532, 0.1701], ["Tc", "4b", 0, 0.25, 0.625], ["O", "16f", 0.1195, 0.0348, 0.7013]], "relaxed_in": "r²SCAN+rVV10", "starting_structure": "a measured one from the Crystallography Open Database"}, "ground_state": {"method": "r²SCAN+rVV10", "program": "our DFT code", "energy_above_hull_meV_per_atom": 97, "magnetic_order": "none"}, "notes_on_the_results": {"notes": ["The remaining notes are on the crystal's structure and ground state.", "Its volume ends 5% smaller than in the measured structure from which it began. The calculation leaves out thermal and zero-point expansion."]}, "run_times": {"this_property": ["Our DFT code, r²SCAN+rVV10 single point with Bader charges (20 atoms, 200 k-points): 9 s on 16 vCPUs (AMD EPYC)."]}}